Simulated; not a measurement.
{"formula": "FeU2S5", "space_group": "C2/c", "property": "effective masses", "method": {"name": "r²SCAN without spin–orbit coupling or phonons, as the bare bands' conductivity masses, averaged over each edge's carriers at 300 K", "program": "The DFT code and BoltzTraP2 26.3.1"}, "notes": ["A carrier's mass is the harmonic mean over directions.", "The distance to the next band is the least at one k-point, among the states within 0.1 eV of the edge.", "The moments are held in their order, which a real crystal may have lost at 300 K. Another order, even of nearly the same energy, can halve or double a heavy mass.", "In reality an actinide's 5f bands are much changed by spin–orbit coupling and by correlation, which are left out, so the figures for any edge that is made of them are only a rough guide.", "Coordinates of k are in the reciprocal axes of the conventional cell.", "The remaining notes are on the crystal's structure and ground state.", "A partly filled 5f shell has several states in r²SCAN, and a calculation can end in one that is up to 0.1 eV per atom above the lowest, with another gap and another ranking of the magnetic orders.", "The ground state's moments on uranium are the spins alone, without the orbital moments that spin–orbit coupling brings. The real moments on uranium, and their order, may be quite different, or they may vanish.", "r²SCAN puts the filled 5f levels of uranium too high and the empty ones too low, so the real gap may be much wider than r²SCAN's.", "With spin–orbit coupling a gap in r²SCAN is usually too narrow, so it needn't be nearer the real one than the gap without.", "r²SCAN can choose the wrong magnetic order, or give one to a crystal that really has none."], "caution": "Some of these results are doubtful; see the notes after them.", "structure": {"cell": {"a": 14.809, "b": 6.376, "c": 6.993, "beta": 97.69}, "sites": [["Fe", "4c", 0.25, 0.25, 0], ["U", "8f", 0.1062, 0.2202, 0.583], ["S", "4e", 0, 0.075, 0.25], ["S", "8f", 0.0918, 0.3796, 0.9307], ["S", "8f", 0.2193, 0.0758, 0.3112]], "relaxed_in": "r²SCAN", "starting_structure": "a calculated one from the Materials Project"}, "values": {"electron_mass_mₑ": 17, "electron_masses_by_direction_mₑ": {"at 17° from the normal to the ab plane": 12, "along b": 17, "at 17° from a": 26}, "electron_density_of_states_mass_mₑ": 19, "effective_density_of_conduction_states_at_300_K_per_cm3": 2.1e+21, "conduction_bottom_at": "zone-boundary point k = (0.5, 0.5, 0)", "distance_to_the_next_conduction_band_of_its_spin_eV": 0.01, "hole_mass_mₑ": 4.3, "hole_masses_by_direction_mₑ": {"at 7° from the normal to the ab plane": 3.0, "at 7° from a": 3.6, "along b": 11}, "hole_density_of_states_mass_mₑ": 5.6, "effective_density_of_valence_states_at_300_K_per_cm3": 3.3e+20, "valence_top_at": "zone-boundary point k = (0.5, 0.5, −0.5)", "distance_to_the_next_valence_band_of_its_spin_eV": 0.03}, "ground_state": {"method": "r²SCAN", "program": "dft", "energy_above_hull_meV_per_atom": 0, "magnetic_order": "antiferromagnetic"}, "notes_on_the_results": {"notes": ["HSE06 puts the valence top at Γ, so the holes' masses may differ from these.", "The gap of these bands, 0.64 eV, is well under HSE06's, 1.83, so their edges may be other states than the real ones, or have other shapes."], "on_the_method": {"known_error": "We have no test on magnets or on bands as narrow as its electrons' and holes', whose masses depend strongly on the functional, and whose real carriers often hop as small polarons."}}, "run_times": {"this_property": ["r²SCAN single point with band energies, 6 runs (16 atoms, 120 k-points, spin-polarised): from 2.0 min (bands at 82 k-points) to 3.2 min (bands at 301 k-points) on 16 vCPUs (AMD EPYC), summing to 16 min.", "BoltzTraP2, band interpolation and Boltzmann transport (16 atoms, 26 bands, 569 irreducible k-points): 11 s on 4 vCPUs (AMD EPYC).", "Together these used 4.2 vCPU-hours."]}}